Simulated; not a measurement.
{"formula": "SnSbAsSe", "space_group": "R3m", "property": "spin–orbit splittings at the band edges", "method": {"name": "r²SCAN with spin–orbit coupling", "program": "dft", "known_error": "In our tests on 11 semiconductors with no atom heavier than tellurium, r²SCAN's split-off energies were typically 5% under the measured ones (in Carrier and Wei, arXiv:cond-mat/0403409), while its gaps are usually too narrow, and its spin splittings have had only one test against measurement (Sakano et al., arXiv:1205.3005)."}, "notes": ["The bands, and so the gap, were made self-consistent with spin–orbit coupling, with no atom moved.", "Coordinates of k are in the reciprocal axes of the conventional cell.", "The remaining notes are on the crystal's structure and ground state.", "Without spin–orbit coupling, a narrow gap in r²SCAN+rVV10 of a compound of Sb, Te, Hg or Tl can be too wide as well as too narrow."], "structure": {"cell": {"a": 3.832, "c": 33.414}, "sites": [["Sn", "3a", 0, 0, 0], ["Sb", "3a", 0, 0, 0.4992], ["As", "3a", 0, 0, 0.1212], ["Se", "3a", 0, 0, 0.6198]], "relaxed_in": "r²SCAN+rVV10", "starting_structure": "a calculated one from the Alexandria database"}, "values": {"r²SCAN_gap_without_the_coupling_eV": 1.05, "r²SCAN_gap_with_the_coupling_eV": 0.98, "valence_top_at": "near k = (0.04, 0, 0)", "conduction_bottom_at": "near k = (0.36, 0, 0.71)", "valence_spin_splitting_meV": 20, "valence_spin_splitting_coefficient_α_eV_Å": 0.19, "conduction_spin_splitting_meV": 61}, "ground_state": {"method": "r²SCAN+rVV10", "program": "dft", "energy_above_hull_meV_per_atom": 124, "magnetic_order": "none"}, "notes_on_the_results": {"notes": ["Without the coupling, neither edge is a threefold level that lies clear of the other bands, so no split-off energy is given.", "Spins at the valence edge: the band's two branches lie 20 meV apart. The edge lies 0.079 Å⁻¹ from Γ, where time reversal makes them meet, and 5.6 meV higher than the band there. Near Γ they part by 2αk, with a linear coefficient α of 0.19 eV Å across [0 0 1] and next to nothing along it. The spins circle round the point at right angles to k, in Rashba's pattern. Their component along any one axis makes up at most 50% of their squared length, with each direction of k weighted by its splitting squared. Rashba's pattern makes up 100% of the spins' squared length, with the same weights.", "Spins at the conduction edge: the band's two branches lie 61 meV apart. The edge is a valley away from the k-points at which time reversal makes them meet, so it has no linear coefficient. Of such points the band comes nearest to the edge at the zone-boundary point k = (0.5, 0, 0.5), 343 meV higher, near which its branches part by 2αk, with α of 0.46 eV Å roughly along [2 1 0], 0.16 along [0 1 0], and next to nothing at right angles to both."]}, "run_times": {"this_property": ["r²SCAN single point, 2 runs (4 atoms): 7 s (100 k-points) and 9 s (338 k-points) on 4 vCPUs (AMD EPYC).", "r²SCAN single point with band energies, 3 runs (4 atoms, 100 k-points): from 8 s (bands at 11 k-points) to 11 s (bands at 43 k-points) on 4 vCPUs (AMD EPYC), summing to 30 s.", "r²SCAN+SOC single point with band energies (4 atoms, 100 k-points, with a search for the band edges over many further k-points): 17 s on 16 vCPUs (AMD EPYC).", "Together these used 7.6 vCPU-minutes."]}}